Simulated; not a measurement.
{"formula": "BaCu2As2", "space_group": "P4/mmm", "property": "plasma frequency and Fermi velocity", "method": {"name": "r²SCAN", "program": "The DFT code and BoltzTraP2 26.3.1", "known_error": "In our tests on 28 metals, its plasma frequencies missed the measured ones by 13% in the median and were mostly too high, most of all in the magnets Fe and FeSn, at 1.7 and 2.6 times the measured."}, "notes": ["BoltzTraP2 interpolated the bands from 180 irreducible k-points. The sums over the Fermi surface are at 300 K, without spin–orbit coupling. The plasma frequency is Drude's, unscreened. All electrons are taken to have one mean free path λ, which isn't calculated. Correlations that make electrons heavier are left out."], "structure": {"cell": {"a": 4.014, "c": 6.498}, "sites": [["Ba", "1a", 0, 0, 0], ["Cu", "2e", 0, 0.5, 0.5], ["As", "2h", 0.5, 0.5, 0.2773]], "relaxed_in": "r²SCAN", "starting_structure": "a calculated one from the Alexandria database"}, "values": {"plasma_frequency_eV": 4.54, "rms_fermi_velocity_1e5_m_per_s": 6.52, "resistivity_times_mean_free_path_1e-16_ohm_m2": 16.8, "lowest_plasma_frequency_eV": 4.1, "highest_plasma_frequency_eV": 4.74, "resistivity_times_mean_free_path_along_best_axis_1e-16_ohm_m2": 15.4, "resistivity_times_mean_free_path_along_worst_axis_1e-16_ohm_m2": 20.5}, "ground_state": {"method": "r²SCAN", "program": "dft", "energy_above_hull_meV_per_atom": 74, "magnetic_order": "none"}, "notes_on_the_results": {"notes": ["The plasma frequency is 4.74 eV in the ab plane and 4.10 along c, with a root mean square of 4.54. On their own k-mesh, these sums have 0.39 states per eV and atom at the Fermi level.", "The resistivity times λ is 15.4 × 10⁻¹⁶ Ω m² in the ab plane and 20.5 along c, with a harmonic mean of 16.8.", "The remaining notes are on the crystal's structure and ground state.", "Another structure of this formula, one from the Materials Project in space group I4/mmm, lies 66 meV per atom below the crystal."]}, "run_times": {"this_property": ["r²SCAN single point with band energies, 3 runs (5 atoms, 392 k-points): from 16 s (bands at 75 k-points) to 21 s (bands at 320 k-points) on 4 vCPUs (Intel Xeon), summing to 54 s.", "BoltzTraP2, band interpolation and Boltzmann transport, 2 runs (5 atoms, 4 bands): 7 s (75 irreducible k-points) and 7 s (180 irreducible k-points) on 4 vCPUs (AMD EPYC).", "Together these used 4.5 vCPU-minutes."]}}